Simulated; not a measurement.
{"reaction": "[VO(H₂O)₅]²⁺ + NH₃ ⇌ [VO(NH₃)(H₂O)₄]²⁺ + H₂O", "what": "Binding of NH₃, to give V(IV) with 1 × ammonia, at a net charge of +2", "ligand": {"name": "ammonia", "as_a_neutral_molecule": "NH₃", "SMILES_without_its_movable_protons,_and_with_its_donors_numbered": "[NH3:1]"}, "about": "An equilibrium in water at 25 °C and infinite dilution, of the sort that decides what wet etches, cleans and polishes dissolve and keep in solution. A complex here has one central atom, and is given in its lowest form found, with whatever number of bound waters that has. Ions and ligands are crossed to fill series, so many of these species would really precipitate, polymerise or react further, or form too slowly to be seen, and none of that is considered.", "series": ["Binding of NH₃, to give M(IV) with 1 × ammonia, at a net charge of +2", "Binding of L, with a charge of 0, to give V(IV) with 1 × L, at a net charge of +2", "Binding of NH₃, to give V(IV) with n × ammonia, at a net charge of +2"], "method": {"solvent": "There are two models of the water, both inside a continuum. The fuller one gives each solute 12 explicit outer waters, beyond any that are bound to its centre. The other has no outer waters. The continuum has no hydrogen bonds, and hydrates small or highly charged ions too weakly, so without outer waters a reaction that neutralises charge is often too favourable by many powers of ten.", "structures": "The learned potential OrbMol-v2, with a cheap continuum and corrections from DFT, searched the number of bound waters, the donors, the protons' places, the shape and the conformation. The lowest forms were then relaxed in B3LYP-D4 by PySCF, in C-PCM water with SMD's radii, with def2-SVP on H to F, def2-TZVP on heavier atoms (less the main groups' f functions), and diffuse functions on N, chalcogens and halogens. They were ranked by their free energy in ωB97M-V, the main method, less 8 kJ/mol for each bound water, which is our estimate of its gain from outer waters. The lowest was given outer waters, as were any close second and any likely form with one or two more bound waters, which may last only among outer ones. The lowest of those was then taken, by that method and the potential's vibrations, or by DFT's own where those were in doubt. It's used in every method. The model with no outer waters uses the form from which that cluster was begun, which needn't be its own lowest. Except under its clusters, a species is described below as it is with no outer waters.", "outer_waters": "The learned potential searched about 250 arrangements of the outer waters on that form, and B3LYP-D4 relaxed the whole of the likeliest cluster in which the solute keeps its protons and ligands. Its vibrations are from one-sided differences of DFT's forces, less the potential's estimate of their anharmonic error. A solute X has the chemical potential of X(H₂O)₁₂, less that of (H₂O)₁₂ at a twelfth of the liquid's concentration. One minimum so stands for the liquid's many arrangements. Bound waters may come off as it relaxes, which leaves more than 12 outer ones, and those further ones are subtracted at water's own chemical potential. The solute's conformation isn't searched again among the waters, so it may keep an inner hydrogen bond that they would really open. A free ligand, or an ion with only water's ligands, usually has the mean of two or three independent searches. Any CCSD(T) value with outer waters is ωB97M-V's, plus what CCSD(T) changes in the reaction without them, in which each proton is for this counted as H₃O⁺ less H₂O. There is none if a species has another form among the waters.", "free_energies": "All methods share the terms for nuclear motion: a rigid rotor with B3LYP-D4's unscaled harmonic vibrations, from differences of its forces, with Grimme's free-rotor entropy for modes under about 100 cm⁻¹. Small imaginary wavenumbers, which waters' nearly free turns often give, count as real. The terms include the spin's multiplicity and the symmetry number, which for a complex and its clusters is that of its donors on the nearest ideal polyhedron, halved if it's chiral and its ligand isn't. A linear complex has the whole molecule's, if that is larger. Other forms, conformers and orbital degeneracy aren't counted. Solutes are at 1 mol/L, and water is the pure liquid.", "energies": "Final energies are single points by PySCF, in the def2-TZVPD basis with density fitting, in SMD's continuum of water at 25 °C, with SMD18's radii for Br and I and at least 2 Å for each metal. Elements past Kr have def2's scalar-relativistic core potentials, and there is no other relativity, no spin–orbit coupling and no counterpoise correction. The second continuum is C-PCM, with 1.2 times the van der Waals radii (1.32 Å for H, and at least 2.4 Å for metals) and no surface tensions. The values in a vacuum are on the same structures. There most ions with two or more negative charges don't bind their last electrons, which only the basis holds in. Open shells are unrestricted. Several fillings of the centre's open shell were tried where its levels lie close.", "water": "With outer waters, a water molecule's chemical potential is the step from (H₂O)₁₂ to (H₂O)₁₃, by the means of about 16 searches of each. Without them, it's that of one molecule in the continuum, at 55.34 mol/L.", "properties": "Charges, spins and Wiberg's bond orders are of ωB97M-V's orbitals in SMD, in intrinsic atomic orbitals that are built on the free atoms' Hartree–Fock orbitals. The frontier levels are that calculation's too, where the lowest empty one is often a diffuse state, and the dipole is about the centre of mass.", "tests": "Of 464 species that were searched again with twice the starts, 13 came out over 14 kJ/mol lower with outer waters, which is 2.5 powers of ten in a constant, and 13 as much higher. The largest fall was 25 kJ/mol. Of 925 searches of outer waters on ions that had several, 1 ended over 25 kJ/mol above their middle one, or the lower of two. Such a stray is left out, but wouldn't be noticed in a complex with a ligand, which nearly always has only one. In 189 reactions with no outer waters, ωB97M-V/def2-QZVPPD was 2.9 kJ/mol from the main method on average (4.2% of their free energies' mean size). In 189 reactions with no outer waters, ωB97M-V by Psi4 was 0.9 kJ/mol from the main method on average (1.3% of their free energies' mean size).", "runs": "The runs below include those on rival forms, whose warnings needn't apply to the forms that are used."}, "doubts": ["Some of these results are doubtful; see the notes after them."], "results": [{"model": "with 12 outer waters", "equation": "[VO(H₂O)₅]²⁺ + NH₃ ⇌ [VO(NH₃)(H₂O)₄]²⁺ + H₂O", "known_error": "Against 553 binding constants that were measured, or follow from measured constants, ωB97M-V's values with 12 outer waters were 2.5 powers of ten off on average (50% of their mean size), with a mean error of +1.8. The other methods' average misses were: PBE0-D3(BJ) 3.3, r²SCAN-D4 2.9, CCSD(T) 2.5 (on 131). Between like-charged cases that differ only in the ion or the ligand, the 2741 changes were off by 67% of their measured mean size, and 92% of the 1754 of a power of ten or more had the right sign. Within one oxidation state, the 2708 changes were off by 67% of their measured mean size, and 92% of the 1736 of a power of ten or more had the right sign. The check of ωB97M-V, whose marks were 2 powers of ten, 50% and 85%, was missed. For the 270 with a ligand that we class, like this one, as binding by one donor, the mean error was +0.3, with a standard deviation of 1.9. For the 78 with this case's charges, the mean error was +2.4, with a standard deviation of 1.8. For the 6 with this ion, the mean error was +0.5, with a standard deviation of 1.4. For the 23 with this ligand, the mean error was +1.3, with a standard deviation of 1.1.", "scatter": "Independent searches of one solute's outer waters scatter by about 6 kJ/mol, which here is a standard deviation of about 1.3 in the value.", "log₁₀ K of binding": {"ωB97M-V": 5.5, "PBE0-D3(BJ)": 5.9, "r²SCAN-D4": 5.2}, "agreement": "The 3 methods agree in sign, and span 0.7, or 13% of ωB97M-V's value. They share the structures and the model of the water, whose errors aren't in that spread."}, {"model": "with no outer waters", "equation": "[VO(H₂O)₅]²⁺ + NH₃ ⇌ [VO(NH₃)(H₂O)₄]²⁺ + H₂O", "known_error": "Against 553 binding constants that were measured, or follow from measured constants, ωB97M-V's values with no outer waters were 9.3 powers of ten off on average (185% of their mean size), with a mean error of +9.3. The other methods' average misses were: PBE0-D3(BJ) 10.0, r²SCAN-D4 10.1, LC-ωPBE-D3(BJ) 10.4, CCSD(T) 9.1 (on 188). Between like-charged cases that differ only in the ion or the ligand, the 2741 changes were off by 121% of their measured mean size, and 93% of the 1754 of a power of ten or more had the right sign. Within one oxidation state, the 2708 changes were off by 120% of their measured mean size, and 93% of the 1736 of a power of ten or more had the right sign. The check of ωB97M-V, whose marks were 2 powers of ten, 50% and 85%, was missed. For the 270 with a ligand that we class, like this one, as binding by one donor, the mean error was +6.9, with a standard deviation of 5.1. For the 78 with this case's charges, the mean error was +4.3, with a standard deviation of 3.5. For the 6 with this ion, the mean error was +13.8, with a standard deviation of 3.5. For the 23 with this ligand, the mean error was +3.0, with a standard deviation of 1.5.", "log₁₀ K of binding": {"ωB97M-V": 6.5, "PBE0-D3(BJ)": 7.3, "r²SCAN-D4": 6.7, "LC-ωPBE-D3(BJ)": 7.4}, "agreement": "The 4 methods agree in sign, and span 0.9, or 14% of ωB97M-V's value. They share the structures and the model of the water, whose errors aren't in that spread.", "in_another_continuum": {"ωB97M-V in C-PCM": 7.4}}], "free_energy's_parts_kJ_per_mol": {"ωB97M-V energy in a vacuum": -73.3, "ωB97M-V SMD solvation": 25.1, "B3LYP-D4 nuclear motion, with spin and symmetry": 11.2, "total with no outer waters": -37.0, "ωB97M-V change to the model with outer waters": 5.5, "total with 12 outer waters": -31.5}, "species": [{"species": "[VO(H₂O)₅]²⁺", "spin": "doublet", "spins_tried": ["doublet"], "ωB97M-V_⟨S²⟩": 0.769, "coordination_number": 6, "shape": "octahedral", "opposite_each_other": ["H₂O and H₂O", "H₂O and H₂O", "H₂O and O"], "bonds_to_the_centre": [{"donor": "O", "B3LYP-D4_lengths_Å": [1.573], "ωB97M-V_bond_orders": [2.19]}, {"donor": "H₂O", "B3LYP-D4_lengths_Å": [2.045, 2.05, 2.056, 2.06, 2.234], "ωB97M-V_bond_orders": [0.35, 0.34, 0.34, 0.34, 0.18]}], "ωB97M-V_charges_e": {"V": 1.46, "H₂O, on average": 0.19, "O": -0.43}, "ωB97M-V_spin_on_the_centre": 1.16, "most_positive_proton": {"on": "O", "ωB97M-V_charge_e": 0.454, "B3LYP-D4_bond_length_Å": 0.973}, "ωB97M-V_levels_eV": {"highest filled": -10.952, "lowest empty": -0.241}, "ωB97M-V_dipole_D": 12.25, "ωB97M-V_SMD_solvation_energy_kJ_per_mol": -1002.0, "B3LYP-D4_zero_point_energy_kJ_per_mol": 335.9, "symmetry_number": 4, "searched": {"relaxations by the learned potential": 396, "constitutions ranked by DFT": 13, "forms that DFT began to relax": 12}, "other_forms": [{"form": "[VO(H₂O)₄]²⁺", "spin": "doublet", "shape": "square pyramidal", "donors": {"H₂O": 4, "O": 1}, "free_energy_above_it_with_no_outer_waters_kJ_per_mol": {"ωB97M-V": 27.4, "PBE0-D3(BJ)": 23.2, "r²SCAN-D4": 28.2, "LC-ωPBE-D3(BJ)": 22.7}}], "its_clusters_with_outer_waters": [{"hydrogen_bonds_given_to_the_outer_waters": 10, "hydrogen_bonds_taken_from_them": 0, "ωB97M-V_charge_on_them_e": 0.78, "B3LYP-D4_bonds_to_the_centre_Å": {"O": [1.588], "H₂O": [2.02, 2.03, 2.058, 2.071, 2.228]}, "ωB97M-V_chemical_potential_less_that_with_no_outer_waters_kJ_per_mol": -55.7}, {"hydrogen_bonds_given_to_the_outer_waters": 9, "hydrogen_bonds_taken_from_them": 1, "ωB97M-V_charge_on_them_e": 0.7, "B3LYP-D4_bonds_to_the_centre_Å": {"O": [1.583], "H₂O": [2.028, 2.031, 2.039, 2.042, 2.388]}, "ωB97M-V_chemical_potential_less_that_with_no_outer_waters_kJ_per_mol": -37.8}, {"hydrogen_bonds_given_to_the_outer_waters": 10, "hydrogen_bonds_taken_from_them": 2, "ωB97M-V_charge_on_them_e": 0.74, "B3LYP-D4_bonds_to_the_centre_Å": {"O": [1.584], "H₂O": [2.012, 2.02, 2.05, 2.074, 2.325]}, "ωB97M-V_chemical_potential_less_that_with_no_outer_waters_kJ_per_mol": -48.5}]}, {"species": "NH₃", "spin": "singlet", "most_positive_proton": {"on": "N", "ωB97M-V_charge_e": 0.304, "B3LYP-D4_bond_length_Å": 1.023}, "ωB97M-V_most_negative_donor's_charge_e": -0.91, "ωB97M-V_levels_eV": {"highest filled": -10.225, "lowest empty": 1.528}, "ωB97M-V_dipole_D": 2.06, "ωB97M-V_SMD_solvation_energy_kJ_per_mol": -13.8, "B3LYP-D4_zero_point_energy_kJ_per_mol": 88.7, "symmetry_number": 3, "searched": {"relaxations by the learned potential": 88, "constitutions ranked by DFT": 1, "forms that DFT began to relax": 1}, "its_clusters_with_outer_waters": [{"hydrogen_bonds_given_to_the_outer_waters": 0, "hydrogen_bonds_taken_from_them": 1, "ωB97M-V_charge_on_them_e": -0.11, "ωB97M-V_chemical_potential_less_that_with_no_outer_waters_kJ_per_mol": 13.4}, {"hydrogen_bonds_given_to_the_outer_waters": 0, "hydrogen_bonds_taken_from_them": 1, "ωB97M-V_charge_on_them_e": -0.12, "ωB97M-V_chemical_potential_less_that_with_no_outer_waters_kJ_per_mol": 7.4}, {"hydrogen_bonds_given_to_the_outer_waters": 1, "hydrogen_bonds_taken_from_them": 1, "ωB97M-V_charge_on_them_e": -0.1, "ωB97M-V_chemical_potential_less_that_with_no_outer_waters_kJ_per_mol": 12.0}]}, {"species": "[VO(NH₃)(H₂O)₄]²⁺", "spin": "doublet", "spins_tried": ["doublet"], "ωB97M-V_⟨S²⟩": 0.769, "coordination_number": 6, "shape": "octahedral", "opposite_each_other": ["H₂O and H₂O", "H₂O and NH₃", "H₂O and O"], "bonds_to_the_centre": [{"donor": "NH₃", "B3LYP-D4_lengths_Å": [2.1], "ωB97M-V_bond_orders": [0.43]}, {"donor": "O", "B3LYP-D4_lengths_Å": [1.575], "ωB97M-V_bond_orders": [2.17]}, {"donor": "H₂O", "B3LYP-D4_lengths_Å": [2.064, 2.067, 2.07, 2.243], "ωB97M-V_bond_orders": [0.34, 0.34, 0.32, 0.17]}], "ωB97M-V_charges_e": {"V": 1.43, "NH₃": 0.28, "H₂O, on average": 0.18, "O": -0.45}, "ωB97M-V_spin_on_the_centre": 1.16, "most_positive_proton": {"on": "O", "ωB97M-V_charge_e": 0.453, "B3LYP-D4_bond_length_Å": 0.973}, "ωB97M-V_levels_eV": {"highest filled": -10.736, "lowest empty": -0.104}, "ωB97M-V_dipole_D": 10.93, "ωB97M-V_SMD_solvation_energy_kJ_per_mol": -959.9, "B3LYP-D4_zero_point_energy_kJ_per_mol": 373.0, "symmetry_number": 1, "searched": {"relaxations by the learned potential": 132, "constitutions ranked by DFT": 7, "forms that DFT began to relax": 7}, "B3LYP-D4_harmonic_wavenumbers_cm⁻¹": "61 102 108 125 134 142 146 163 179 185 203 231 235 239 258 302 352 384 423 429 450 475 487 592 656 674 680 697 718 1063 1272 1573 1574 1577 1581 1586 1616 3441 3546 3551 3724 3725 3728 3751 3797 3799 3802 3826", "B3LYP-D4_atoms_Å": "V 0.000 0.000 0.000; N -0.606 -0.686 1.890; H -1.027 -1.619 1.838; H 0.157 -0.739 2.573; H -1.315 -0.063 2.288; O 0.135 -1.928 -0.733; O 1.150 0.575 -1.622; O 2.039 -0.468 0.807; O 0.412 1.859 0.798; O -1.445 0.304 -0.547; H 1.123 1.905 1.461; H 0.757 -2.535 -0.294; H 2.781 -0.487 0.181; H 2.234 -1.150 1.471; H -0.696 -2.418 -0.851; H 1.668 -0.102 -2.090; H 1.720 1.358 -1.534; H -0.334 2.372 1.152", "its_clusters_with_outer_waters": [{"hydrogen_bonds_given_to_the_outer_waters": 9, "hydrogen_bonds_taken_from_them": 2, "ωB97M-V_charge_on_them_e": 0.62, "B3LYP-D4_bonds_to_the_centre_Å": {"NH₃": [2.121], "O": [1.587], "H₂O": [2.022, 2.054, 2.055, 2.257]}, "ωB97M-V_chemical_potential_less_that_with_no_outer_waters_kJ_per_mol": -39.9}], "the_first_cluster's_B3LYP-D4_atoms_Å": "V 0.000 0.000 0.000; N -0.736 -0.408 1.947; H -0.820 -1.414 2.135; H -0.128 -0.013 2.670; H -1.662 0.005 2.082; O 0.094 -2.010 -0.408; O 1.276 0.329 -1.533; O 1.919 -0.397 1.119; O 0.306 1.944 0.592; O -1.410 0.267 -0.678; H 1.200 2.164 0.957; H 1.004 -2.386 -0.596; H 2.656 -0.679 0.532; H 1.991 -1.003 1.902; H -0.291 -2.603 0.305; H 1.391 -0.337 -2.276; H 2.145 0.793 -1.390; H 0.126 2.598 -0.142; O 2.850 2.150 1.479; H 3.188 2.547 2.296; H 2.719 1.192 1.655; O 2.471 -3.131 -0.757; H 3.172 -2.435 -0.686; H 2.635 -3.606 -1.586; O 1.880 -4.321 1.688; H 2.283 -5.205 1.866; H 2.179 -4.039 0.793; O -0.240 3.600 -1.416; H 0.072 3.192 -2.240; H 0.215 4.457 -1.379; O 2.955 -6.774 2.301; H 3.921 -6.811 2.220; H 2.636 -7.494 1.734; O 3.658 1.488 -1.060; H 4.023 2.149 -1.668; H 3.537 1.938 -0.194; O 5.077 -1.409 2.301; H 5.358 -0.601 2.756; H 4.203 -1.634 2.694; O -0.946 -2.484 -2.966; H -1.052 -3.436 -3.112; H -0.731 -2.393 -2.011; O 1.481 -1.357 -3.553; H 0.627 -1.850 -3.460; H 2.172 -2.019 -3.392; O 2.485 -2.112 3.094; H 2.095 -2.107 3.981; H 2.267 -2.994 2.692; O -0.695 -3.496 1.624; H -1.348 -4.193 1.462; H 0.177 -3.953 1.731; O 4.231 -1.134 -0.296; H 4.666 -1.148 0.591; H 4.266 -0.214 -0.632"}], "notes_on_the_results": {"doubts": ["[VO(H₂O)₅]²⁺: In a cluster with outer waters: It has an imaginary wavenumber of 115i cm⁻¹, which was counted as real, so it may not be a minimum."]}, "run_times": ["a search by a learned potential (OrbMol-v2, with a cheap continuum), with single points by B3LYP-D4 in C-PCM water in PySCF, 4 runs (3 to 20 atoms): 18 to 168 s each on 8 vCPUs (AMD EPYC, Intel Xeon).", "relaxation of the likeliest forms by B3LYP-D4 in C-PCM water, in PySCF, 5 runs (17 to 18 atoms): 170 to 722 s each on 8 vCPUs (AMD EPYC).", "a search by a learned potential (OrbMol-v2, with a cheap continuum), with single points and forces by B3LYP-D4 in C-PCM water in PySCF, 2 runs (17 to 18 atoms): 227 to 253 s each on 8 vCPUs (AMD EPYC).", "relaxation of the likeliest forms by B3LYP-D4 in C-PCM water, in PySCF, 2 runs (3 to 4 atoms): 17 to 23 s each on 4 vCPUs (AMD EPYC).", "vibrations by B3LYP-D4 in C-PCM water, in PySCF, 2 runs (3 to 4 atoms): 5 to 7 s each on 4 vCPUs (AMD EPYC).", "def2-TZVPD single points in PySCF, in four functionals in SMD water, and in ωB97M-V also in C-PCM and a vacuum, 12 runs (3 to 18 atoms): 11 to 671 s each on 4 vCPUs (AMD EPYC, Intel Xeon).", "vibrations by B3LYP-D4 in C-PCM water, in PySCF, 5 runs (14 to 18 atoms): 173 to 384 s each on 16 vCPUs (AMD EPYC, Intel Xeon).", "a search of outer waters by a learned potential (OrbMol-v2, with a cheap continuum), 7 runs (40 to 54 atoms): 514 to 1,381 s each on 32 vCPUs (AMD EPYC).", "relaxation with outer waters by B3LYP-D4 in C-PCM water, in PySCF, 7 runs (40 to 54 atoms): 252 to 2,000 s each on 16 vCPUs (AMD EPYC, Intel Xeon).", "vibrations with outer waters by B3LYP-D4 in C-PCM water, in PySCF, 15 runs (40 to 54 atoms): 763 to 2,205 s each on 32 vCPUs (AMD EPYC, Intel Xeon).", "def2-TZVPD single points in PySCF, in three functionals in SMD water, 4 runs (53 to 54 atoms): 1,450 to 1,956 s each on 16 vCPUs (AMD EPYC, Intel Xeon).", "def2-TZVPD single points in PySCF, in three functionals in SMD water, 3 runs (40 atoms): 663 to 699 s each on 8 vCPUs (AMD EPYC)."]}